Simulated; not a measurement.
{"formula": "Nb2P4O15", "space_group": "P2_1", "property": "piezoelectric response", "method": {"name": "r²SCAN, from the Berry phases and stresses of strained cells, the Born charges and the vibrations at Γ, at 0 K", "program": "dft", "known_error": "In our tests of r²SCAN on three crystals like wurtzite, d₃₃ was 2 to 20% from the measured one, and a soft crystal's coefficients, or those whose electrons' and atoms' parts largely cancel, can be much further off."}, "notes": ["The coefficients are the independent ones of one domain, in Voigt's notation, with x along a and y in the plane of a and b. e is for a held strain, and d for a free crystal. Both change sign in the inverted crystal.", "The remaining notes are on the crystal's structure and ground state.", "In a wide-gap oxide of Ti, V, Nb, Ta, Mo or W, the gap in r²SCAN is typically 0 to 15% below the measured edge of absorption, by our tests."], "caution": "Some of these results are doubtful; see the notes after them.", "structure": {"cell": {"a": 8.435, "b": 6.649, "c": 10.951, "beta": 105.79}, "sites": [["Nb", "2a", 0.1961, 0, 0.4017], ["Nb", "2a", 0.2158, 0.9766, 0.8975], ["P", "2a", 0.1732, 0.6731, 0.1432], ["P", "2a", 0.1901, 0.2971, 0.6577], ["P", "2a", 0.413, 0.6149, 0.6113], ["P", "2a", 0.4163, 0.3512, 0.1456], ["O", "2a", 0.0153, 0.5566, 0.094], ["O", "2a", 0.0355, 0.4152, 0.5983], ["O", "2a", 0.1606, 0.2149, 0.3159], ["O", "2a", 0.1707, 0.809, 0.7769], ["O", "2a", 0.1735, 0.809, 0.2534], ["O", "2a", 0.1993, 0.2271, 0.7909], ["O", "2a", 0.2193, 0.1273, 0.5739], ["O", "2a", 0.2218, 0.7826, 0.0376], ["O", "2a", 0.2815, 0.7108, 0.5113], ["O", "2a", 0.3089, 0.1986, 0.0661], ["O", "2a", 0.319, 0.5193, 0.1975], ["O", "2a", 0.3451, 0.4425, 0.6823], ["O", "2a", 0.4463, 0.0215, 0.4294], ["O", "2a", 0.464, 0.957, 0.9143], ["O", "2a", 0.4818, 0.7692, 0.7213]], "relaxed_in": "r²SCAN", "starting_structure": "a calculated one from the Materials Project"}, "values": {"largest_longitudinal_e_C_per_m2": 0.08, "largest_longitudinal_d_pC_per_N": 1.6, "largest_shear_d_pC_per_N": 1.5, "size_of_hydrostatic_d_pC_per_N": 1.3, "largest_longitudinal_g_mV_m_per_N": 27.2, "largest_thickness_coupling_k2_percent": 0.2, "largest_shear_thickness_coupling_k2_percent": 0.1, "largest_clamped_film_e31f_C_per_m2": 0.07, "largest_harvesting_figure_GPa": 0.09, "e_C_per_m2": {"e14": 0.02, "e16": -0.01, "e21": 0.01, "e22": 0.08, "e23": 0.03, "e25": -0.01, "e34": 0.05, "e36": -0.04}, "d_pC_per_N": {"d14": 0.4, "d16": -0.2, "d21": -0.2, "d22": 1.6, "d23": -0.1, "d25": -0.2, "d34": 1.1, "d36": -0.9}, "elastic_constants_GPa": {"C11": 149, "C12": 26.6, "C13": 17.7, "C22": 54.7, "C23": 26.3, "C33": 47.6, "C44": 51.0, "C55": 37.1, "C66": 52.9, "C15": -9.6, "C25": -4.1, "C35": -2.3, "C46": 6.6}}, "ground_state": {"method": "r²SCAN", "program": "dft", "energy_above_hull_meV_per_atom": 15, "magnetic_order": "none"}, "notes_on_the_results": {"notes": ["The longitudinal e is largest in size along (x, y, z) = (−0.12, 0.87, 0.48), at +0.08 C/m². Of that, 0.00 comes from the electrons with the atoms held, and +0.08 from the atoms' shifts.", "A plate's most nearly longitudinal thickness vibration has a coupling k² of up to 0.2%, with the plate's normal along b. Along it, the static permittivity with the cell held is 6.6, and the stiffness against stretching is 55 GPa. A shear thickness vibration's k² is up to 0.1%, with the normal along (x, y, z) = (0.29, 0.95, 0.10). Its motion is along (x, y, z) = (−0.64, 0.76, −0.13), with an e of 0.05 C/m² in size and a stiffness at zero field of 35.0 GPa. The static permittivity along that normal is 6.7.", "In a film that its substrate holds in the plane, the transverse coefficient e₃₁,f, which is the charge on its faces for a stretch in the plane, is up to 0.07 C/m² in size, with the film's normal along (x, y, z) = (0.67, 0.46, 0.59). With that normal, e₃₁,f is +0.07 C/m² for a stretch along (x, y, z) = (0.70, −0.65, −0.29), against −0.01 for one across that. Of the +0.07, −0.01 comes from the electrons with the atoms held, and +0.08 from the atoms' shifts, to which the vibration at 263 cm⁻¹ (64% O and 33% Nb, by kinetic energy) gives +0.08. The harvesting figure e₃₁,f²/ε is up to 0.09 GPa, with the normal along (x, y, z) = (0.65, 0.43, 0.62), where the film's relative permittivity is 6.8.", "In size, the largest longitudinal d is 1.6 pC/N, along b. The largest voltage coefficient g of a plate with electrodes on its faces, which is d over the free crystal's permittivity, both along its normal, is 27.2 mV m/N, along b. The largest shear coefficient of any cut is 1.5 pC/N in size, with the field along (x, y, z) = (0.45, 0.79, 0.41), and the shear in a plane that contains the field. The hydrostatic coefficient, which is the polarisation that an equal pressure on all sides gives, is 1.3 pC/N in size. For a field along the polar axis, in whichever sense gives the larger result, the least of the three principal strain coefficients is −0.3 pC/N. That is no further from zero than its error of 0.8 pC/N, so its sign isn't settled.", "No total e here reaches 0.1 C/m², and two programs' values can differ by 0.02 C/m², so e and the figures that follow from it are rough.", "The remaining notes are on the crystal's structure and ground state.", "The crystal's relaxation began in space group P1 with 42 atoms in the primitive cell, and ended within 0.03 Å of the higher symmetry of space group P2_1."]}, "run_times": {"this_property": ["r²SCAN DFPT Γ-point phonons, permittivity and Born charges with their ground state (42 atoms, 18 k-points, further k-points of its own for the field's response): 4.5 min on 16 vCPUs (AMD EPYC).", "r²SCAN single point with Berry-phase polarisation, 13 runs (42 atoms, 36 k-points): 23 to 31 s each on 16 vCPUs (AMD EPYC), summing to 5.8 min.", "Together these used 2.8 vCPU-hours."]}}